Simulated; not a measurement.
{"material": "amorphous Al₆₅Si₁₉B₁₆ oxynitride with 38% N", "nominal_atomic_percent": {"Al": 27.77, "B": 6.84, "N": 21.76, "O": 35.51, "Si": 8.12}, "how_its_cells_were_made": "The learned potential PET-MAD-S 1.6 cooled 6 melts of about 101 atoms (starting temperature 3300 to 4300 K) at 92 to 120 K/ps, with its pressure corrected to DFT's, to 45% of their starting temperature, and then to 300 K in a few ps. VASP, in r²SCAN+rVV10 without spin, then relaxed each glass's atoms and volume at 0 K. Springs kept the hot anions from pairing. So fast a quench leaves more disorder than a real glass has, and the composition may really crystallise or unmix.", "caution": "Some of these results are doubtful; see the notes after them.", "cells": 6, "density": {"method": "The volume that VASP's r²SCAN+rVV10 gave after the learned potential's quench.", "known_error": "It was 4% from the measured density (root mean square) in 45 oxide glasses and dense films.", "g_per_cm3": 2.95}, "thermal_conductivity": {"method": "Calculated by the harmonic theory of Allen and Feldman, in r²SCAN+rVV10 without spin, by our plane-wave PAW DFT code. That relaxed each cell's atoms again at its volume, to 0.003 eV/Å, and found its force constants by perturbation theory, at 500 eV and Γ. They were interpolated to 4×4×4 wavevectors, with the long-ranged forces of the Born charges. A mode's diffusivity sums its couplings to the others by the heat flux, and we gave that sum's delta function a Gaussian's standard deviation of 1.6 to 1.8 meV, which is four spacings of the lower half of the modes. The modes have Bose–Einstein statistics, and the structure is frozen at every temperature. Anharmonicity, the long free paths of sound waves, any electrons' heat and a film's interfaces are left out.", "known_error": "It usually reads low, and it failed its check on films. For about 55 bulk oxide glasses at room temperature, it gave a median 0.8 of the measured value, and 0.65 to 1.1 for eight in ten. About a quarter of those were measured as diffusivities, which we multiplied by our own heat capacities. For 19 oxide and nitride films the median was 0.8 too, but that range was 0.5 to 1.6, and it predicted the changes between one laboratory's films no better than assuming none. In–Zn and In–Ga–Zn oxides read 0.45 to 0.75, and no oxide of Hf or Zr could be checked. Other temperatures are nearly unchecked, and the cold values can be much lower still, as Si₃N₄'s was at 100 K.", "numerical_tests": "In tests on three to fourteen oxide cells each, other k-points, a higher cutoff or HSE06 moved the value at 300 K by under 2%. Twice the atoms moved Al₂O₃'s by 2%, and SiO₂'s by −1 ± 8%. VASP's force constants, with our own sum, agreed within 3% in two cells.", "cautions": ["Some of these results are doubtful; see the notes after them."], "at_300_k_w_per_m_k": 1.3, "its_standard_error_over_the_cells": 0.02, "by_cell_at_300_k_w_per_m_k": {"1": 1.35, "2": 1.28, "3": 1.24, "4": 1.3, "5": 1.34, "6": 1.33}, "thermal_diffusivity_at_300_k_mm2_per_s": 0.572, "by_temperature_w_per_m_k": {"100 K": 0.507, "150 K": 0.798, "200 K": 1.02, "250 K": 1.18, "300 K": 1.3, "400 K": 1.46, "500 K": 1.56, "600 K": 1.62}, "notes_on_the_results": {"cautions": ["In cells 4, 5 and 6, halving or doubling the Gaussian changes the value at 100 K by 12 to 13%."]}}, "minimum_thermal_conductivity": {"method": "Cahill and Pohl's formula, for comparison, with the speeds of sound from Voigt's averages of VASP's r²SCAN+rVV10 elastic constants. For those a learned potential proposed how the ions follow a strain.", "known_error": "For about 75 oxides and nitrides, the value at 300 K was a median 1.0 times the measured one, and 0.7 to 1.6 for eight in ten. Such cells' Young's moduli average about a fifth under the measured ones, so the speeds are probably a tenth low.", "longitudinal_and_transverse_speeds_km_per_s": [8.48, 4.75], "at_300_k_w_per_m_k": 1.5, "at_high_temperature_w_per_m_k": 2.0}, "thermodynamics": {"method": "Our harmonic sums over the same r²SCAN+rVV10 modes of our DFT code, at constant volume.", "known_error": "They weren't checked against measurements. They leave out anharmonicity, expansion, the glass transition and the configurational entropy.", "heat_capacity_j_per_g_k": {"100 K": 0.211, "150 K": 0.379, "200 K": 0.533, "250 K": 0.664, "300 K": 0.772, "400 K": 0.929, "500 K": 1.03, "600 K": 1.1}, "vibrational_entropy_at_300_k_j_per_k_and_mole_of_atoms": 11.9, "zero_point_energy_mev_per_atom": 102.0}, "vibrations": {"method": "Our sums over the same harmonic r²SCAN+rVV10 modes and Allen–Feldman diffusivities of our DFT code, with the cells pooled. A participation ratio is 1 where all atoms share a mode's energy equally.", "known_error": "They weren't checked against measurements. In four cells of various glasses, VASP's wavenumbers agreed within about 5 cm⁻¹ (root mean square). So small a cell describes the lowest band poorly, and overstates a localised mode's participation ratio.", "columns": ["per cent of the modes", "their mean diffusivity in mm²/s", "per cent of the conductivity at 300 K", "their mean participation ratio at Γ", "per cent of the infrared intensity at Γ, by the Born charges of every cell"], "by_wavenumber_per_cm": {"0 to 100": [1.8, 1.645, 8.4, 0.28, 0.1], "100 to 200": [9.4, 0.816, 21.6, 0.46, 1.4], "200 to 300": [13.2, 0.693, 23.8, 0.46, 3.0], "300 to 400": [13.3, 0.593, 18.5, 0.46, 5.4], "400 to 500": [10.9, 0.498, 11.1, 0.46, 7.2], "500 to 600": [10.7, 0.407, 7.4, 0.42, 9.9], "600 to 700": [10.7, 0.289, 4.3, 0.36, 14.6], "700 to 800": [9.2, 0.239, 2.4, 0.28, 17.0], "800 to 900": [7.3, 0.228, 1.4, 0.2, 12.0], "900 to 1000": [5.3, 0.18, 0.6, 0.14, 8.5], "1000 to 1100": [3.6, 0.167, 0.3, 0.1, 6.4], "1100 to 1200": [1.7, 0.104, 0.1, 0.06, 4.0], "1200 to 1300": [1.2, 0.097, 0.0, 0.04, 3.5], "1300 to 1400": [0.8, 0.08, 0.0, 0.03, 3.2], "1400 to 1500": [0.6, 0.083, 0.0, 0.03, 2.5], "1500 to 1600": [0.1, 0.031, 0.0, 0.02, 0.4], "1800 to 1900": [0.1, 0.02, 0.0, 0.02, 0.4], "2000 to 2100": [0.1, 0.034, 0.0, 0.02, 0.3]}}, "dielectric_response": {"method": "Perturbation theory in r²SCAN+rVV10 by our DFT code, on a shifted 2×2×2 mesh, with the ions' part from the harmonic modes at Γ. One soft mode can dominate that part in a cell, so these are medians over every cell.", "known_error": "These weren't themselves checked against measurements. In 356 oxide cells both constants were a median 2% above those of a method in VASP, whose static constant erred by about 25% against measured oxides. That one was 1.6 to 1.8 times too high for five of nine films with much La or Zr, and only 0.4 to 0.6 of the four highest measured constants, those of Nb₂O₅, SrTa₂O₆, LaLuO₃ and a bismuth borate.", "electronic_dielectric_constant": 3.24, "static_dielectric_constant": 8.22, "mean_born_charges_e": {"Al": 2.75, "B": 2.06, "N": -2.22, "O": -1.92, "Si": 3.16}}, "notes_on_the_results": {"caution": ["In these cells, as last relaxed in r²SCAN+rVV10 by our DFT code, boron has only two neighbours within 2 Å at 2 of 41 sites. The learned potential's fast quench often leaves such atoms, which a real glass needn't have. In r²SCAN+rVV10, cells with them typically have a harmonic mode at 1,800 to 2,100 cm⁻¹, which cells without them lack."]}, "run_times": ["r²SCAN+rVV10 relaxation, perturbation theory with a field and Allen–Feldman sums in our DFT code, 6 runs (96 to 103 atoms): 303 to 368 s each on 16 vCPUs (AMD EPYC)."]}